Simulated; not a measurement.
{"formula": "In2TiCl5", "space_group": "Cm", "property": "orbital make-up of the electronic states", "method": {"name": "r²SCAN+U+rVV10 (U = 1.4 eV on Ti), with Löwdin's projections of the states", "program": "our DFT code", "known_error": "In our tests on eleven compounds of Cr to Ni, VASP's U, which acts on other orbitals than our DFT code's, gave the d states 1 to 9 points more of the valence edge, in one made the lowest empty state another band's, and moved the d states' centre up by up to 0.4 eV and the anion's p down by up to 0.6 in the five where those were compared, while another choice of orbitals often changes a share by 10 to 60% of itself."}, "notes": ["Our DFT code projects the states on free atoms' orbitals, made orthogonal by Löwdin's method, and our own script averages over energy, so counts and shares are approximate.", "A shell's centre is the mean energy of the middle 80% of its filled states, over all its element's atoms, and its marks are the means around their 10% and 90% points. Its count includes its share of the bonds, so a formally empty shell has one too.", "Energies are from the valence-band top, and states are counted down to −17 eV. A shell may have gaps between its marks, so its centre is a mean and needn't be a level. Weight in a distant band can pull a mark far out, and the centre too.", "The U lowers the filled states of the shell that it acts on and raises the empty ones, so these figures depend on its size.", "The shares of the highest filled and the lowest empty state are means over any states that are degenerate with them. Those within 0.3 eV can differ, since a flatter band nearby can outweigh that state.", "The rest of the states lies in shells that aren't named, such as most elements' outer s, or in no orbital, as between the atoms. Most metals' empty p shells aren't projected on, so their neighbours' counts and shares take in part of that weight.", "These states are calculated without spin–orbit coupling, which would split In 5p.", "The remaining notes are on the crystal's structure and ground state.", "In our tests on five chlorides and bromides, the gap in r²SCAN with a U was up to 1.5 eV too narrow.", "r²SCAN+U+rVV10 can choose the wrong magnetic order, or give one to a crystal that really has none.", "A U can give moments to a compound with one d electron that really has none, as it does the metal SrVO₃, and VO₂, whose ions really pair."], "caution": "The crystal's structure or ground state is in some doubt; see the notes after the results.", "values": {"filled_shells": {"In 5s": {"electrons_per_atom": 1.9, "centre_eV": -2.51, "lower_mark_eV": -5.2, "upper_mark_eV": -0.9}, "In 5p": {"electrons_per_atom": 0.8, "centre_eV": null, "lower_mark_eV": null, "upper_mark_eV": -1.5}, "Ti 3d": {"electrons_per_atom": 2.4, "centre_eV": -2.64, "lower_mark_eV": null, "upper_mark_eV": -0.1}, "Cl 3p": {"electrons_per_atom": 5.4, "centre_eV": -3.4, "lower_mark_eV": -4.8, "upper_mark_eV": -2.1}}, "shares_within_0.3_eV_of_the_valence_band_top_percent": {"Ti 3d": 68, "Cl 3p": 22, "In 5s": 5, "In 5p": 4, "the rest": 1}, "shares_within_0.3_eV_of_the_conduction_band_bottom_percent": {"Ti 3d": 83, "Cl 3p": 9, "In 5p": 6, "In 5s": 1, "the rest": 2}, "shares_of_the_highest_filled_state_percent": {"Ti 3d": 53, "Cl 3p": 27, "In 5s": 13, "In 5p": 5, "the rest": 1}, "shares_of_the_lowest_empty_state_percent": {"Ti 3d": 84, "In 5p": 10, "Cl 3p": 4, "In 5s": 1, "the rest": 1}, "other_spins_edge_below_the_valence_band_top_eV": 0.64, "other_spins_edge_above_the_conduction_band_bottom_eV": 0.58, "top_and_bottom_have_opposite_spins": false}, "structure": {"cell": {"a": 8.82, "b": 10.769, "c": 6.501, "beta": 127.11}, "sites": [["In", "4b", 0, 0.2254, 0], ["Ti", "2a", 0.456, 0, 0.4199], ["Cl", "2a", 0.1673, 0, 0.357], ["Cl", "2a", 0.3817, 0, 0.0117], ["Cl", "2a", 0.7109, 0, 0.8548], ["Cl", "4b", 0.4606, 0.2283, 0.4117]], "relaxed_in": "r²SCAN+U+rVV10 (U = 1.4 eV on Ti)", "starting_structure": "a calculated one from the Alexandria database"}, "ground_state": {"method": "r²SCAN+U+rVV10", "program": "our DFT code", "energy_above_hull_meV_per_atom": 70, "magnetic_order": "ferromagnetic", "kind_of_order_is_decided_in_this_method": false}, "notes_on_the_results": {"notes": ["Part of In 5p lies far down, among the s bands, which pull its lower mark down to −15.7 eV, and can pull its centre too, which comes out at −5.54 eV, so neither is given as a value.", "Part of Ti 3d lies far down, among the s bands, which pull its lower mark down to −7.5 eV, so that isn't given as a value.", "The remaining notes are on the crystal's structure and ground state.", "The crystal's relaxation moved far from the starting structure.", "The magnetic order is undecided, since the lowest states are too close to rank with confidence.", "The gap depends on the order: in r²SCAN+U+rVV10 and on the same k-points, another state, with opposed spins and no net moment, has a gap that is 0.17 eV wider.", "The electrons with a U may settle in several states, and this is the lowest that a search found in this cell."]}, "run_times": {"this_property": ["Our DFT code, r²SCAN+U+rVV10 single point with density of states (8 atoms, 5×5×5 k-mesh, 1,100-point k-mesh for the density of states, spin-polarised): 2.4 min on 16 vCPUs (Intel Xeon)."]}}